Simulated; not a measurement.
{"formula": "Rh3Pt", "space_group": "C2/m", "property": "plasma frequency and Fermi velocity", "method": {"name": "r²SCAN", "program": "The DFT code and BoltzTraP2 26.3.1", "known_error": "In our tests on 28 metals, its plasma frequencies missed the measured ones by 13% in the median and were mostly too high, most of all in the magnets Fe and FeSn, at 1.7 and 2.6 times the measured."}, "notes": ["BoltzTraP2 interpolated the bands from 16464 irreducible k-points. The sums over the Fermi surface are at 300 K, without spin–orbit coupling. The plasma frequency is Drude's, unscreened. All electrons are taken to have one mean free path λ, which isn't calculated. Correlations that make electrons heavier are left out."], "caution": "The crystal's structure or ground state is in some doubt; see the notes after the results.", "values": {"plasma_frequency_eV": 8.24, "rms_fermi_velocity_1e5_m_per_s": 5.17, "resistivity_times_mean_free_path_1e-16_ohm_m2": 4.01, "lowest_plasma_frequency_eV": 7.64, "highest_plasma_frequency_eV": 8.57, "resistivity_times_mean_free_path_along_best_axis_1e-16_ohm_m2": 3.65, "resistivity_times_mean_free_path_along_worst_axis_1e-16_ohm_m2": 4.64}, "structure": {"cell": {"a": 8.996, "b": 2.711, "c": 4.7, "beta": 100.03}, "sites": [["Rh", "2a", 0, 0, 0], ["Rh", "4i", 0.2524, 0, 0.7546], ["Pt", "2d", 0, 0.5, 0.5]], "relaxed_in": "r²SCAN", "starting_structure": "a calculated one from the Alexandria database"}, "ground_state": {"method": "r²SCAN", "program": "dft", "energy_above_hull_meV_per_atom": 8, "magnetic_order": "none"}, "notes_on_the_results": {"notes": ["The plasma frequency is 8.57 eV along b, 8.47 at 5° from c and 7.64 at 5° from the normal to the bc plane, with a root mean square of 8.24. On their own k-mesh, these sums have 1.37 states per eV and atom at the Fermi level.", "The resistivity times λ is 3.65 × 10⁻¹⁶ Ω m² along b, 3.86 at 3° from c and 4.64 at 3° from the normal to the bc plane, with a harmonic mean of 4.01.", "The remaining notes are on the crystal's structure and ground state.", "The crystal lies 8 meV per atom above another structure of this formula, one from the Materials Project in space group I4/mmm."]}, "run_times": {"this_property": ["r²SCAN single point with band energies, 5 runs (4 atoms, 900 k-points): from 19 s to 43 s (both of those: bands at 320 k-points) on 4 vCPUs (Intel Xeon), summing to 2.5 min.", "r²SCAN single point with band energies, 18 runs (4 atoms, 900 k-points): from 8 s (bands at 914 k-points) to 20 s (bands at 1,647 k-points) on 16 vCPUs, summing to 3.7 min.", "BoltzTraP2, band interpolation and Boltzmann transport, 3 runs (4 atoms, 10 bands): from 9 s (348 irreducible k-points) to 35 s (2,646 irreducible k-points) on 4 vCPUs (AMD EPYC), summing to 57 s.", "BoltzTraP2, band interpolation and Boltzmann transport, 2 runs (4 atoms, 10 bands): 2.1 min (7,082 irreducible k-points) and 12 min (16,464 irreducible k-points) on 32 vCPUs (AMD EPYC).", "Together these used 8.7 vCPU-hours."]}}